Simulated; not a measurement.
{"step": "Ni(PF3)4* → Ni(PF3)3* + PF3*", "covered_by": "N(CH3)2*, 4 in the cell, or 2.6 a nm²", "face": "NiSi(111)", "about": "Part of a network of reactions for the thermal atomic layer deposition of NiSi on itself. The slab was cut from the crystal at rev-vdW-DF2's lattice (a = 5.156, b = 3.364, c = 5.600 Å), and is 8.2 Å thick, with its lowest 57% of atoms held and Ni and Si outermost. In rev-vdW-DF2 it had the lowest surface energy, by only 1 to 3%, of 39 endings of 9 low-index faces that aren't polar, each in its smallest cell, at chemical potentials midway between those of the film's equilibria with its two neighbouring solids. In rev-vdW-DF2's tests of this slab with Cl, CO and an adatom, a finer k-mesh than the energies' moved an energy of adsorption by up to 0.01 eV (0.8%), a wider cell (where the site was the same) by 0.009 eV (0.7%), and more held layers by 0.03 eV (2.3%), where the percentages are of those energies' mean size.", "method": "Plane-wave PAW DFT in our DFT code. rev-vdW-DF2 made the structures and vibrations, from starts that learned potentials proposed, and r²SCAN+rVV10, optB88-vdW and RPBE are single points on those structures. optB88-vdW is close kin to rev-vdW-DF2, so their agreement shows little. RPBE has no dispersion, so it binds large fragments too weakly, to the slab and to each other. A star marks what is adsorbed. Energies are electronic, with no zero-point energy unless they say so. PET-MAD ran with D3 dispersion. The slab is Ni56Si64, with its lowest 68 atoms held, in a cell of 1.54 nm² by 30 Å, with a dipole correction. Its k-mesh is 2×2 shifted for structures and 3×3 shifted for energies, which are extrapolated from a Gaussian smearing of 0.2 eV. Each energy had a search for lower electronic states. rev-vdW-DF2's also tested for a magnet, and the other methods have spin only where it found one. In a bond or a structure the slab's atoms are marked (s) and the layer's (l), and z is from the slab's highest atom under the layer alone. Atoms count as bonded within 1.22 times the sum of their covalent radii plus 0.1 Å, and hollows of different stacking aren't told apart. Wavenumbers are with the slab held still, so by the reduced mass the stretch of a bond to one of its atoms is too low, by up to about half where that atom is much the lighter. The layer is held still too, so the stretch of a heavy atom's bond to one of its light atoms can be several times too low. The layer's copies are spectators, and whatever the equation names is added to them. Every structure has that same count, which stay whole on the slab but are arranged anew, and its energy is taken against the layer alone, as its own search arranged it, which needn't be the lowest way. What is added can squeeze the spectators into the rest of a small cell, which can cost more than on a wide face at this coverage. Only a metal atom that is added, bare or in a complex, may bond to spectators, and not if one of its ligands is their like. Any other bond to one counts as another species, and so as another step. Whether such a layer would form, or last at a process's temperature, isn't tested here. Each reactant and product is at its lowest found, in a cell of its own with the whole layer. But Ni(PF3)4* was sought by landing the free molecule, so a lower form may lie behind a barrier. A path may pass through such a form, and the values still count from the given one.", "the_layer_alone_in_rev-vdW-DF2": {"copies_by_their_bonds": {"N to 1 Si": 4}}, "search": "The learned potential PET-MAD began 18 scans and 40 guesses with the bonds half made, tried tops in 96 further arrangements of the spectators, and refined the lowest. A further search put DFT's top on the clean face among the spectators. DFT tried only the lowest few paths, and a lower one may exist. Moves between sites, of the spectators too, are taken to be faster than the step.", "known_errors": ["Against 15 barriers of small molecules on Ru, Rh, Ir and NiAl, derived from measurements (three are those of functionals that match molecular beams, one of them RPBE), the mean absolute error was 0.41 eV (46% of the mean size) in rev-vdW-DF2, 0.50 (55%) in r²SCAN+rVV10, 0.35 (39%) in optB88-vdW and 0.16 (18%) in RPBE. On average rev-vdW-DF2 put the 7 from the gas 0.56 eV (77%) too low, the 5 splittings on the surface 0.29 eV (31%) too low and the 3 recombinations 0.28 eV (22%) too high. In rev-vdW-DF2, 29 differences between them of over 0.2 eV (0.87 on average) were 58% off, and 86% had the right sign. So rev-vdW-DF2 missed our pass mark (0.2 eV and 25%, with differences under 50% off and 85% right in sign). RPBE met it. Trends between faces are barely tested. No measured case had a halogen, a precursor or a large ligand, or was on Mo or a silicide.", "In all 26 whole reactions that were checked against tabulated enthalpies (of metal halides, carbonyls and RuO₄), all four methods put the way from the gaseous precursor to the film too far uphill, by a mean 1.6 to 1.9 eV a molecule (47% to 57% of the mean size). Their spread doesn't show this error, and how it's shared among the steps is unknown.", "That check is of clean faces. Among spectators only two values were checked, water's binding among O on Ru and CO's barrier to burning among O on Rh (with 0.44 of a layer, against the measured 0.5), and the mean absolute error was 0.18 eV (20% of the mean size) in rev-vdW-DF2, 0.33 (37%) in r²SCAN+rVV10, 0.18 (21%) in optB88-vdW and 0.27 (30%) in RPBE. These are too few for a pass.", "A lower arrangement may exist. A fragment that is no step's reactant has seldom had such a start.", "Of 161 random states and tops on covered faces, a search twice as long from another seed found one lower by over 0.1 eV for 29 (18%), by 1.12 eV at most, and only a higher one for 25. It found one for 1 of the 2 that had none.", "In 14 random cases with no spin in the narrower cells, VASP's r²SCAN+rVV10 gave the saddles' heights over their two ends within 0.008 eV of this program's on average (1.0% of their mean size), and 0.04 eV at worst."], "top_above_the_reactants_eV": {"covered": {"rev-vdW-DF2": 1.08, "r²SCAN+rVV10": 1.33, "optB88-vdW": 0.97, "RPBE": 1.54, "range": "0.57 eV, 46% of their mean size (0.36 eV without RPBE)"}, "clean": {"rev-vdW-DF2": 0.93, "r²SCAN+rVV10": 0.93, "optB88-vdW": 0.91, "RPBE": 1.56}}, "top_above_the_free_molecule_eV": {"covered": {"rev-vdW-DF2": 0.6, "r²SCAN+rVV10": 0.75, "optB88-vdW": 0.23, "RPBE": 1.94, "range": "1.71 eV, 194% of their mean size (0.52 eV without RPBE)", "signs": "agree"}, "clean": {"rev-vdW-DF2": 0.4, "r²SCAN+rVV10": 0.3, "optB88-vdW": 0.18, "RPBE": 1.81}}, "rise_of_the_top_from_the_clean_face_eV": {"rev-vdW-DF2": 0.21, "r²SCAN+rVV10": 0.45, "optB88-vdW": 0.05, "RPBE": 0.13, "range": "0.40 eV, 190% of their mean size (0.40 eV without RPBE)", "signs": "agree"}, "rates": {"about": "By transition-state theory, at kT/h over the highest in free energy of the top and the two sides, with no tunnelling, diffusion or count of equivalent paths. Where two fragments meet, a constant is per site, and is to be multiplied by both coverages. The adsorbate's atoms vibrate harmonically on a rigid slab, with imaginary modes and those under 50 cm⁻¹ raised to that, which understates the entropy of what is loosely bound. They leave out the layer's own vibrations and the entropy of its arrangements. The products apart have no energy here, so no rise to them is counted.", "°C": [200, 300, 400], "forward": {"rev-vdW-DF2_zero_point_change_to_the_top_eV": -0.06, "rev-vdW-DF2_prefactor_over_the_top_at_300_°C_per_s": "1.1e+14", "log10_rate_constant_per_s": {"rev-vdW-DF2": [3.0, 5.0, 6.5], "r²SCAN+rVV10": [0.3, 2.9, 4.6], "optB88-vdW": [4.1, 6.0, 7.3], "RPBE": [-1.9, 1.0, 3.1], "range": [6.0, 5.0, 4.2], "range_without_RPBE": [3.8, 3.1, 2.7]}}, "from_the_gas": {"about": "Of an ideal gas that is trapped at every collision, and then either leaves or takes this step, on 15 sites a nm². It assumes a free way to where the path begins, which may be a ready hole in the layer, so the real chance may be orders of magnitude lower.", "collisions_per_site_and_s_at_10_Pa": [4000.0, 3600.0, 3300.0], "log10_chance_per_collision_if_the_way_in_is_free": {"rev-vdW-DF2": [-9.5, -8.2, -7.2], "r²SCAN+rVV10": [-11.1, -9.5, -8.3], "optB88-vdW": [-5.5, -4.8, -4.3], "RPBE": [-23.8, -19.9, -17.2], "range": [18.3, 15.1, 12.9], "range_without_RPBE": [5.6, 4.7, 4.0]}}}, "in_rev-vdW-DF2": {"apart": {"Ni(PF3)4*": "it lies clear of the slab"}, "along_the_path": {"before": {"eV_against_the_top_on_the_structures_mesh": 0.0, "parting_Ni1–F9_Å": 2.49, "bonded": "no bond to the slab"}, "top": {"eV_against_the_top_on_the_structures_mesh": 0.0, "parting_Ni1–F9_Å": 2.49, "bonded": "no bond to the slab"}, "after": {"eV_against_the_top_on_the_structures_mesh": -0.01, "parting_Ni1–F9_Å": 2.74, "bonded": "it lies clear of the slab"}}, "at_the_top": {"bonds_to_the_slab_Å": "none, and the nearest contact is 3.40 Å", "own_bonds_Å": {"Ni1–P3": 2.09, "F2–P3": 1.58, "P3–F4": 1.58, "P3–F5": 1.59, "F6–P7": 1.61, "P7–F8": 1.6, "P7–F9": 1.65, "Ni1–P11": 2.08, "F10–P11": 1.59, "P11–F12": 1.58, "P11–F13": 1.58, "Ni1–P15": 2.07, "F14–P15": 1.59, "P15–F16": 1.59, "P15–F17": 1.58}, "bader_charge_e": -0.19, "bader_charges_e": {"Ni1": 0.12, "F2": -0.79, "P3": 2.34, "F4": -0.79, "F5": -0.8, "F6": -0.8, "P7": 2.27, "F8": -0.8, "F9": -0.8, "F10": -0.8, "P11": 2.33, "F12": -0.79, "F13": -0.79, "F14": -0.81, "P15": 2.31, "F16": -0.81, "F17": -0.79}, "work_function_eV": {"the_layer_alone": 3.89, "with_it": 4.56}, "wavenumbers_cm-1": "7 11 14 21 26 27 32 33 42 47 50 55 58 66 70 73 99 119 144 150 158 194 201 205 244 307 310 311 332 334 336 343 353 353 358 439 479 482 498 641 732 784 788 789 798 805 810 815 828 829 876", "to_the_nearest_spectators_Å": ["F16–H(l) 2.45", "F6–H(l) 2.59", "P7–N(l) 2.87"], "structure_Å": "Ni1 0.00 0.00 5.31; F2 -2.12 0.92 7.40; P3 -1.66 -0.32 6.54; F4 -1.65 -1.40 7.70; F5 -3.07 -0.71 5.93; F6 1.83 -3.15 3.36; P7 0.38 -2.74 2.79; F8 -0.23 -4.22 2.88; F9 -0.21 -2.25 4.25; F10 2.94 0.93 6.02; P11 1.86 -0.23 6.21; F12 1.94 -0.30 7.78; F13 2.81 -1.46 5.88; F14 -1.40 1.93 3.13; P15 -0.19 1.69 4.12; F16 0.95 2.20 3.15; F17 -0.34 3.02 4.96; H(l) 3.40 2.22 3.19; H(l) 4.34 -3.69 3.04; N(l) -2.26 -2.28 1.76"}}, "notes": ["In RPBE the reactant lies above the free molecule at this structure, so barriers and rates from that state mean little there."], "run_times": ["a search for a fragment's layers with the learned potential PET-MAD (228 atoms): 10,190 s on 16 vCPUs (Intel Xeon).", "anneals by molecular dynamics, and relaxations with a learned potential, and not DFT (156 atoms): 132 s on one shared H100.", "relaxations with a learned potential, and not DFT (156 atoms): 4 s on one shared H100.", "rev-vdW-DF2 relaxation of a slab in our DFT code, 4 runs (156 atoms): 321 to 933 s each on 16 vCPUs (AMD EPYC, Intel Xeon).", "rev-vdW-DF2 single point on a slab in our DFT code, with a search for lower electronic states, 3 runs (156 atoms): 67 to 1,581 s each on 16 vCPUs (Intel Xeon).", "a search for a fragment's poses with the learned potential PET-MAD (137 atoms): 1,362 s on 16 vCPUs (AMD EPYC).", "a search for a step's saddles with the learned potential PET-MAD, 3 runs (137 to 173 atoms): 2,810 to 5,538 s each on 16 vCPUs (AMD EPYC).", "a search for a fragment's poses among spectators with the learned potential PET-MAD (173 atoms): 875 s on 16 vCPUs (AMD EPYC).", "rev-vdW-DF2 search for a saddle and its ends in our DFT code, with the learned potential PET-MAD choosing the steps (173 atoms): 6,264 s on 16 vCPUs (Intel Xeon).", "r²SCAN+rVV10 single point on a slab in our DFT code, with a search for lower electronic states, 2 runs (156 to 173 atoms): 455 to 549 s each on 16 vCPUs (Intel Xeon).", "optB88-vdW single point on a slab in our DFT code, with a search for lower electronic states, 2 runs (156 to 173 atoms): 155 to 365 s each on 16 vCPUs (Intel Xeon).", "RPBE single point on a slab in our DFT code, with a search for lower electronic states, 2 runs (156 to 173 atoms): 107 to 110 s each on 16 vCPUs (AMD EPYC, Intel Xeon).", "a run of our DFT code that needed more memory (173 atoms): 641 s on 16 vCPUs (Intel Xeon).", "rev-vdW-DF2 single point on a slab in our DFT code, with a search for lower electronic states (173 atoms): 370 s on 32 vCPUs (AMD EPYC).", "rev-vdW-DF2 force constants of an adsorbate by finite differences in our DFT code, 3 runs (173 atoms): 2,335 to 3,254 s each on 16 vCPUs (Intel Xeon)."]}